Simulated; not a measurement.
{"formula": "Li2SiO3", "space_group": "Cmc2_1", "property": "the gap, split-off energies, and Rashba and valley splittings of an insulator", "method": {"name": "a study of the band edges with spin–orbit coupling, starting from the crystal as relaxed in r²SCAN", "program": "dft", "settings": {"functional": "r2SCAN"}, "run_in": "r²SCAN with spin–orbit coupling", "as_run": ["The DFT code calculated the crystal again in r²SCAN with spin–orbit coupling, self-consistently and with no atom moved."], "in_general": "The DFT code finds the band edges self-consistently with spin–orbit coupling, on the ground state's structure. A Rashba or other linear coefficient is half the slope at which the spins' branches part, from where time reversal joins them. In r²SCAN, split-off energies lie typically 5% under the measurements in Carrier and Wei (arXiv:cond-mat/0403409). One giant Rashba splitting matches Sakano's photoemission (arXiv:1205.3005). The gaps are too narrow. The DFT code gives the levels and spins. Our own scripts take their differences and slopes, and take the crystal field out of a split-off energy by Hopfield's model."}, "notes": ["The DFT code calculated the crystal again in r²SCAN with spin–orbit coupling, self-consistently and with no atom moved."], "structure": {"cell": {"a": 9.354, "b": 5.364, "c": 4.665}, "sites": [["Li", "8b", 0.1741, 0.1562, 0], ["Si", "4a", 0, 0.3282, 0.4959], ["O", "4a", 0, 0.3844, 0.8503], ["O", "8b", 0.1452, 0.1902, 0.4127]], "relaxed_in": "r²SCAN", "starting_structure": "a measured one from the Crystallography Open Database"}, "values": {"band_gap_with_spin–orbit_coupling_in_r²SCAN_in_eV": 6.07, "split-off_energy_of_the_valence_edge_in_r²SCAN_in_eV": null, "spin_splitting_at_the_valence_edge_in_r²SCAN_in_meV": 0, "linear_coefficient_of_the_valence_edge's_spin_splitting_in_r²SCAN_in_eV_Å": null, "share_of_Rashba's_pattern_in_the_valence_edge's_spins_in_r²SCAN_in_%": null, "share_of_the_valence_edge's_spins_on_one_axis_in_r²SCAN_in_%": null, "overall_share_of_the_valence_edge's_spins_on_one_axis_in_r²SCAN_in_%": null, "split-off_energy_of_the_conduction_edge_in_r²SCAN_in_eV": null, "spin_splitting_at_the_conduction_edge_in_r²SCAN_in_meV": 0, "linear_coefficient_of_the_conduction_edge's_spin_splitting_in_r²SCAN_in_eV_Å": 0.0, "share_of_Rashba's_pattern_in_the_conduction_edge's_spins_in_r²SCAN_in_%": 0, "share_of_the_conduction_edge's_spins_on_one_axis_in_r²SCAN_in_%": null, "overall_share_of_the_conduction_edge's_spins_on_one_axis_in_r²SCAN_in_%": null, "valley_splitting_of_the_valence_edge_in_r²SCAN_in_meV": 0}, "notes_on_the_results": {"notes": ["Band gap with the coupling: 6.07 eV, indirect, from a point near k = (0, 0, 0.49) to Γ, against 6.07 eV without it. Here k is in the reciprocal axes of the conventional cell.", "Without the coupling, neither edge is a threefold level that lies clear of the other bands, so no split-off energy is given.", "Spins at the valence edge: the band's two branches lie within 1 meV of each other. At the zone-boundary point k = (0, 0, 0.5) the level is fourfold, or nearly, so no one linear coefficient describes it.", "Spins at the conduction edge: the band's two branches lie within 1 meV of each other. Near Γ they have no splitting that is linear in k, or one with a coefficient under 0.05 eV Å."]}, "run_times": {"this_calculation": ["r²SCAN+SOC single point with band energies (12 atoms, 96 k-points, with a search for the band edges over many further k-points): 82 s on 16 vCPUs (Intel Xeon)."]}}